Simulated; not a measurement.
{"formula": "La2I5", "space_group": "P2_1/m", "property": "electric field gradients and quadrupole couplings", "method": {"name": "r²SCAN+rVV10", "program": "dft", "known_error": "In our tests on 74 crystals, none a known magnet or with a U, 83 quadrupole couplings lay typically 10% from the measured ones, but small ones can be far off, and in four salts with nearly degenerate d orbitals Fe's Mössbauer splittings were mostly 1.6 to 3 times too large."}, "notes": ["The gradients are for atoms at rest. Vzz is the tensor's principal value of largest size. A coupling is the size of eQVzz/h, for the isotope's tabulated quadrupole moment Q (Stone, IAEA, INDC(NDS)-0833, 2021). A site's number counts its element's sites in the structure's order.", "Spin–orbit coupling is left out, which can move the gradients at and beside I. In our tests it moved some heavy elements' by next to nothing, and Bi's in Bi₂Se₃ by over half.", "The gradients are those of the magnetic state, whose order, uneven filling of the orbitals or slight distortion can give a site a gradient or an asymmetry that the structure's symmetry forbids. Where it makes a site's atoms differ, the largest is given. An NQR line leaves out the hyperfine field of that order, which would split it.", "The remaining notes are on the crystal's structure and ground state.", "r²SCAN+rVV10 can choose the wrong magnetic order, or give one to a crystal that really has none."], "caution": "Some of these results are doubtful; see the notes after them.", "structure": {"cell": {"a": 8.665, "b": 4.431, "c": 14.588, "beta": 90.15}, "sites": [["La", "2e", 0.0797, 0.25, 0.3416], ["La", "2e", 0.5867, 0.25, 0.8415], ["I", "2e", 0.1424, 0.25, 0.1193], ["I", "2e", 0.1632, 0.25, 0.7264], ["I", "2e", 0.4535, 0.25, 0.321], ["I", "2e", 0.6498, 0.25, 0.0711], ["I", "2e", 0.8053, 0.25, 0.5085]], "relaxed_in": "r²SCAN+rVV10", "starting_structure": "a measured one from the Crystallography Open Database"}, "values": {"sites": {"La1": {"Vzz_1e21_V_per_m2": 3.36, "asymmetry": 0.94, "isotope": "139La", "quadrupole_coupling_size_MHz": 16.7, "highest_NQR_line_MHz": 3.25}, "La2": {"Vzz_1e21_V_per_m2": 5.26, "asymmetry": 0.28, "isotope": "139La", "quadrupole_coupling_size_MHz": 26.2, "highest_NQR_line_MHz": 5.57}, "I1": {"Vzz_1e21_V_per_m2": -3.35, "asymmetry": 0.18, "Vzz_axis": "towards a neighbouring La", "isotope": "127I", "quadrupole_coupling_size_MHz": 55.8, "highest_NQR_line_MHz": 16.6}, "I2": {"Vzz_1e21_V_per_m2": -19.8, "asymmetry": 0.53, "Vzz_axis": "at 90° to its shortest bond (to La)", "isotope": "127I", "quadrupole_coupling_size_MHz": 329, "highest_NQR_line_MHz": 94.1}, "I3": {"Vzz_1e21_V_per_m2": -2.81, "asymmetry": 0.54, "Vzz_axis": "along a (towards a neighbouring La)", "isotope": "127I", "quadrupole_coupling_size_MHz": 46.7, "highest_NQR_line_MHz": 13.3}, "I4": {"Vzz_1e21_V_per_m2": 9.1, "asymmetry": 0.82, "Vzz_axis": "at 48° to its shortest bond (to La)", "isotope": "127I", "quadrupole_coupling_size_MHz": 151, "highest_NQR_line_MHz": 41.2}, "I5": {"Vzz_1e21_V_per_m2": -8.37, "asymmetry": 0.99, "isotope": "127I", "quadrupole_coupling_size_MHz": 139, "highest_NQR_line_MHz": 36.9}}}, "ground_state": {"method": "r²SCAN+rVV10", "program": "dft", "energy_above_hull_meV_per_atom": 0, "magnetic_order": "antiferromagnetic", "kind_of_order_is_decided_in_this_method": false}, "notes_on_the_results": {"notes": ["By Löwdin's projections, I2's p orbital along the axis of Vzz holds 1.88 electrons, and the two across it 1.73 each on average; I4's p orbital along the axis of Vzz holds 1.71 electrons, and the two across it 1.78 each on average; I5's p orbital along the axis of Vzz holds 1.81 electrons, and the two across it 1.74 each on average. These counts move charge from anions to cations, so they compare only between sites with like neighbours, and to about 0.03 electron. In our tests an imbalance of under 0.2 electron followed the gradient poorly.", "Where the asymmetry is near 1, Vzz's sign and axis say little.", "The remaining notes are on the crystal's structure and ground state.", "The magnetic order is undecided, since the lowest states are too close to rank with confidence.", "The gap depends on the order: in r²SCAN+rVV10 and on the same k-points, another state, with a net moment of 1.0 μB per formula unit, has a gap that is 0.19 eV narrower.", "In r²SCAN+rVV10, a gap as narrow as this crystal's is often half the real one, or less."]}, "run_times": {"this_property": ["r²SCAN+rVV10 single point with electric field gradients (28 atoms, 40 k-points, spin-polarised): 86 s on 16 vCPUs (AMD EPYC).", "r²SCAN+rVV10 single point (28 atoms, 40 k-points, spin-polarised): 2.5 min on 16 vCPUs (AMD EPYC).", "Together these used 63 vCPU-minutes."]}}